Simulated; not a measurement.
{"formula": "Mn3WO6", "space_group": "R3", "property": "a calculation that gave no result", "of": {"calculation": "magnetocrystalline anisotropy", "settings": {"functional": "r2SCAN", "self-consistent": false}}, "method": {"name": "magnetocrystalline anisotropy, for the crystal as relaxed in r²SCAN+U (U = 1.7 eV on Mn and 3 eV on W)", "program": "dft"}, "notes": ["The remaining notes are on the crystal's structure and ground state.", "In our tests on oxides of divalent Mn or Ni, the gap in r²SCAN with a U was mostly too narrow, by up to 1.8 eV.", "r²SCAN+U can choose the wrong magnetic order, or give one to a crystal that really has none."], "structure": {"cell": {"a": 5.325, "c": 14.071}, "sites": [["Mn", "3a", 0, 0, 0], ["Mn", "3a", 0, 0, 0.2254], ["Mn", "3a", 0, 0, 0.505], ["W", "3a", 0, 0, 0.7167], ["O", "9b", 0.011, 0.3783, 0.4489], ["O", "9b", 0.0575, 0.6812, 0.2903]], "relaxed_in": "r²SCAN+U (U = 1.7 eV on Mn and 3 eV on W)", "starting_structure": "a calculated one from the Open Quantum Materials Database"}, "ground_state": {"method": "r²SCAN+U", "program": "dft", "energy_above_hull_meV_per_atom": 9, "magnetic_order": "ferrimagnetic"}, "notes_on_the_results": {"notes": ["The anisotropy is not settled, since the spins' response to spin–orbit coupling comes out unstable. An unstable response may be the method's fault, or the calculated collinear order may be no minimum."]}, "run_times": {"this_calculation": ["r²SCAN single point with force-theorem magnetic anisotropy, stopped by an error, 3 runs (10 atoms, 98 k-points, spin-polarised): 16 to 24 s each on 16 vCPUs (AMD EPYC), summing to 58 s."]}}